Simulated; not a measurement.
{"formula": "WO3", "space_group": "Pbcm", "property": "lattice thermal conductivity", "of": {"temperature_K": 300}, "method": {"name": "harmonic phonons by finite displacements in r²SCAN", "program": "Our DFT code for the forces and phonopy 4.13 for the interpolation, with our own scripts for the force constants and sums", "known_error": "In our tests of r²SCAN, 11 of 136 crystals with a measured structure had an imaginary mode, and in 7 crystals whose lowest mode was at 20i to 73i cm⁻¹, VASP's lay within 9 cm⁻¹ of it."}, "notes": ["The values leave out spin–orbit coupling.", "The remaining notes are on the crystal's structure and ground state.", "A real form can lie above another if it is made at high pressure or temperature. DFT can also misrank two forms, as r²SCAN puts rutile above anatase, and hcp Co above bcc.", "The gap in r²SCAN is typically 20 to 30% too narrow, by our tests."], "caution": "Some of these results are doubtful; see the notes after them.", "values": {"conductivity_W_per_m_K": null}, "structure": {"cell": {"a": 3.874, "b": 7.728, "c": 7.461}, "sites": [["W", "4d", 0.0495, 0.2182, 0.25], ["O", "4c", 0.9957, 0.25, 0], ["O", "4d", 0.005, 0.9905, 0.25], ["O", "4d", 0.4958, 0.7374, 0.25]], "relaxed_in": "r²SCAN", "starting_structure": "a calculated one from the Materials Project"}, "ground_state": {"method": "r²SCAN", "program": "our DFT code", "energy_above_hull_meV_per_atom": 7, "magnetic_order": "none"}, "notes_on_the_results": {"notes": ["No conductivity was calculated, since the Boltzmann equation needs every phonon to be real.", "There are imaginary modes at 4 of the 8 wavevectors that were calculated. The lowest calculated mode is 54i cm⁻¹ at Γ. It has 100% of its kinetic energy on O. O moves furthest. So the crystal would distort at 0 K, unless zero-point motion prevents it. Heat can make such a structure stable, which harmonic phonons can't show.", "The remaining notes are on the crystal's structure and ground state.", "The crystal's relaxation began in space group P2_1/c with 16 atoms in the primitive cell, and ended within 0.03 Å of the higher symmetry of space group Pbcm.", "The crystal lies 7 meV per atom above another structure of this formula, a measured one (COD 2106293) in space group P-1."]}, "run_times": {"this_property": ["Our DFT code, r²SCAN single point (16 atoms, 128 k-points): 18 s on 4 vCPUs (AMD EPYC).", "Our DFT code, r²SCAN single point, 64 runs: from 9 s (16 atoms, 128 k-points) to 29 s (32 atoms, 4×4×4 k-mesh) on 16 vCPUs, summing to 21 min.", "Our DFT code, r²SCAN DFPT permittivity and Born charges with their ground state (16 atoms, 72 k-points, further k-points of its own for the field's response): 60 s on 16 vCPUs (AMD EPYC).", "phonopy, phonon spectrum and thermal properties from given force constants (16 atoms): 3 s on 4 vCPUs (AMD EPYC).", "phonopy, phonon density of states from given force constants (16 atoms): 2 s on 4 vCPUs (AMD EPYC).", "Together these used 6.0 vCPU-hours."]}}